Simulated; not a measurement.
{"formula": "MgSeO4", "space_group": "Cmcm", "property": "point defect", "of": {"defect": "F on O's site", "site": ["O", "8f", 0, 0.2444, 0.0406]}, "method": {"name": "DD-RSH-CAM supercell at one k-point, with the atoms held where r²SCAN left them after a search in PBEsol, and corrected for its size", "program": "VASP 6.6.1, with our DFT code for the band gap and the permittivities, and pydefect 0.10.1 for the correction", "known_error": "Seventeen donors' levels were 0.19 eV from measured ones on average, but the six deeper than 0.1 eV were 0.4 off and the worst 1.7."}, "notes": ["Charges from +1 to −1 were calculated, in a supercell of 96 atoms whose images lie 10.9 Å apart. There, at one mean-value k-point, away from Γ, VASP relaxed twelve defect structures with PBEsol, and then, with r²SCAN, the best at each charge that the defect held. A relaxation stops, often at its first step in the second functional, once it is predicted to gain under 4 meV more in the first or 8 meV in the second, and that gain is counted. One that runs out of steps may have up to 50 meV left. The size correction (after Kumagai and Oba) uses a static permittivity of 5.5 to 9.4 by axis. Of two sites it is on the one that is lowest at a charge of +1, by 0.10 eV in PBEsol. Its other charges were started only there, and on another site its levels may differ.", "Only the nearest neighbours are listed, so longer bonds may be left out.", "In our tests on nine oxides of Zn, Cd or main-group metals, DD-RSH-CAM's gap was always wider than the measured one, by 0.7 eV on average. So this gap may be too wide, and levels may lie nearer one edge or both than is given.", "The remaining notes are on the crystal's structure and ground state.", "The gap in r²SCAN is typically 20 to 30% too narrow, by our tests."], "caution": "Some of these results are doubtful; see the notes after them.", "values": {"host_band_gap_eV": 8.07, "stable_charges": [1, -1], "transition_levels": [{"charges": "+1/-1", "above_valence_band_eV": 4.57, "below_conduction_band_eV": 3.5}]}, "structure": {"cell": {"a": 5.441, "b": 8.197, "c": 6.504}, "sites": [["Mg", "4a", 0, 0, 0], ["Se", "4c", 0, 0.3517, 0.25], ["O", "8f", 0, 0.2444, 0.0406], ["O", "8g", 0.2472, 0.4717, 0.25]], "relaxed_in": "r²SCAN", "starting_structure": "a calculated one from the Materials Project"}, "ground_state": {"method": "r²SCAN", "program": "our DFT code", "energy_above_hull_meV_per_atom": 0, "magnetic_order": "none"}, "notes_on_the_results": {"notes": ["VASP then ran DD-RSH-CAM on three of the defect's structures and on the perfect cell, with the atoms held. Those are the states that were stable in r²SCAN or might become so, and the hybrid hasn't tested any other charge. The valence-band top is the perfect cell's highest level, moved by r²SCAN's step from its k-point to the true top, and the gap of 8.1 eV is DD-RSH-CAM's by our DFT code. DD-RSH-CAM's share of exact exchange falls from 100% at short range to 36% at long range, which is the inverse of the crystal's electronic permittivity, and is half way between at 0.3 Å.", "As the Fermi level rises through the gap, the defect's charge goes from +1 to −1. (+1/−1) lies 4.57 eV above the valence-band top and 3.50 eV below the conduction-band bottom. It takes more than one electron at once (negative U), and there the charge 0 lies 0.11 eV higher.", "Counting from the valence-band top, the study from r²SCAN's energies, in HSE06's gap of 5.3 eV, has (+1/0) at 2.43 eV; (0/−1) at 2.82 eV. That puts (+1/0) 2.92 eV and (0/−1) 2.52 eV below HSE06's conduction-band bottom.", "At a charge of +1, it has 1 Se at 1.77 Å and 1 Mg at 2.18 Å, where O had 1 Se at 1.62 Å and 1 Mg at 2.02 Å. At a charge of −1, it has 1 Mg at 1.88 Å, where O had 1 Se at 1.62 Å and 1 Mg at 2.02 Å (of which 1 Se is now 2.55 Å away), and lies 1.0 Å off the site.", "At a charge of −1, DD-RSH-CAM leaves a force of 2.0 eV/Å, net of any in the perfect cell, on an atom, so that state might gain up to some tenths of an eV by relaxing."]}, "run_times": {"this_property": ["Our DFT code, r²SCAN DFPT permittivity and Born charges with their ground state (12 atoms, 60 k-points, further k-points of its own for the field's response): 11 s on 16 vCPUs (AMD EPYC).", "Our DFT code, RPA@r²SCAN dielectric matrix at one q-point with its ground state (12 atoms, 4 k-points, 1,302 empty bands, 150 eV screening cutoff): 24 s on 16 vCPUs (AMD EPYC).", "Our DFT code, DD-RSH-CAM single point (12 atoms, 45 k-points): 23 s on 16 vCPUs (AMD EPYC).", "Our DFT code, DD-RSH-CAM's screened stand-in single point with band energies (12 atoms, 45 k-points, bands at 2 k-points): 32 s on 16 vCPUs (AMD EPYC).", "Our DFT code, r²SCAN single point (12 atoms, 60 k-points): 7 s on 4 vCPUs (AMD EPYC).", "Our DFT code, HSE06 single point with band energies (12 atoms, 45 k-points, bands at 2 k-points): 25 s on 16 vCPUs (AMD EPYC).", "Our DFT code, r²SCAN single point with band energies (12 atoms, 180 k-points, bands at 4 k-points): 11 s on 4 vCPUs (AMD EPYC).", "Our DFT code, r²SCAN DFPT Γ-point phonons, permittivity and Born charges with their ground state (12 atoms, 60 k-points, further k-points of its own for the field's response): 22 s on 16 vCPUs (AMD EPYC).", "pydefect, finite-size charge corrections, 13 runs: 2 to 3 s each on 4 vCPUs (AMD EPYC), summing to 30 s.", "Its runs, timed or not, include those on the perfect crystal, and the semilocal search for the defect's structures."]}}